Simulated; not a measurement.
{"formula": "CaAu6In", "space_group": "Pm-3", "property": "relaxed structure and formation energy", "method": {"name": "r²SCAN", "program": "our DFT code", "known_error": "On alloys and other crystals with few anions or none in our tests, it missed measured formation enthalpies by 0.05 eV per atom and volumes by 1.5% on average. Its competing phases and elements may have used any of our builds. Put on one zero, their energies agreed within 0.13 meV per atom in nine of ten, but about one magnetic run in fifty ended in another state."}, "notes": ["A learned potential took the relaxation's first steps, and DFT finished it. No distortion of lower symmetry was looked for, except any that an order of spins or orbitals brings, so the crystal may be unstable against one.", "The values with spin–orbit coupling rest on a further run, with no atom moved. All the others leave it out. In our tests on six compounds, our DFT code and VASP differed by 0.01 eV per atom on average in the coupling's effect on the formation energy.", "The hull is built from a list of measured and predicted phases of these elements, in the same method. Most of those were relaxed by a learned potential and then loosely by DFT, which in a few left the potential's cell as it was.", "In our tests the cohesive energies of 22 transition metals missed by 0.4 eV per atom on average, and a compound carries its elements' errors in proportion.", "The states at the Fermi level are averaged over about 0.1 eV.", "The formation energy is relative to fcc Ca, fcc Au and tetragonal In.", "Our list of phases has no other structure of this formula, so none was compared."], "values": {"formation_energy_eV_per_atom": -0.315, "energy_above_hull_meV_per_atom": 93, "cohesive_energy_eV_per_atom": 3.44, "band_gap_eV": 0.0, "states_at_fermi_level_per_eV_per_atom": 0.28, "unenhanced_sommerfeld_coefficient_mJ_per_K2_per_mol_of_atoms": 0.65, "density_g_per_cm3": 14.19, "volume_Å3_per_atom": 19.56, "magnetic_order": "none", "formation_energy_with_spin_orbit_eV_per_atom": -0.303, "band_gap_with_spin_orbit_eV": 0.0, "states_at_fermi_level_with_spin_orbit_per_eV_per_atom": 0.29, "dimensions_of_bonding": 3, "is_polar": false, "nearest_neighbours_Å": {"Au–Au": 2.68, "Au–In": 3.01, "Ca–Au": 3.02}, "neighbours": {"Ca": "12 Au at 3.02 Å [icosahedron]", "Au": "10 Au (1 at 2.68, 1 at 2.71 and 8 at 3.30 Å), 2 In at 3.01 Å and 2 Ca at 3.02 Å", "In": "12 Au at 3.01 Å [icosahedron]"}, "lowest_mixture_of_other_formulas": [{"formula": "CaAu6", "space_group": "C2/c", "share_of_atoms": 0.438, "formation_energy_eV_per_atom": -0.388, "structure_is_from": "OQMD"}, {"formula": "CaAu5In", "space_group": "I-4m2", "share_of_atoms": 0.438, "formation_energy_eV_per_atom": -0.465, "structure_is_by_analogy": true}, {"formula": "AuIn", "space_group": "Cmcm", "share_of_atoms": 0.125, "formation_energy_eV_per_atom": -0.28, "structure_is_from": "our own calculations"}], "energy_above_that_mixture_meV_per_atom": 93}, "structure": {"cell": {"a": 5.389}, "sites": [["Ca", "1a", 0, 0, 0], ["Au", "6f", 0.2511, 0, 0.5], ["In", "1b", 0.5, 0.5, 0.5]], "relaxed_in": "r²SCAN", "before_relaxation": {"source": "a calculated one from the Alexandria database", "space_group": "Pm-3", "cell": {"a": 5.44}, "sites": [["Ca", "1a", 0, 0, 0], ["Au", "6f", 0.251, 0, 0.5], ["In", "1b", 0.5, 0.5, 0.5]]}}, "notes_on_the_results": {"notes": ["No lower state came from starting with parallel spins."]}, "run_times": {"relaxation_and_ground_state": ["The learned potential PET-MAD, first guess at the structure, which DFT may not use (8 atoms): 8 s on 4 vCPUs (AMD EPYC).", "Our DFT code, r²SCAN single point, 5 runs (8 atoms): from 7 s (250 k-points, light settings) to 12 s (9×9×9 k-mesh) on 4 vCPUs (Intel Xeon), summing to 48 s.", "Our DFT code, r²SCAN relaxation (8 atoms, 250 k-points, 5 steps): 12 s on 4 vCPUs (Intel Xeon).", "Our DFT code, r²SCAN single point with band energies (8 atoms, 250 k-points, bands at 98 k-points): 18 s on 4 vCPUs (Intel Xeon).", "Our DFT code, r²SCAN single point with density of states (8 atoms, 108 k-points, 864-point k-mesh for the density of states): 13 s on 4 vCPUs (Intel Xeon).", "Our DFT code, r²SCAN+SOC single point with density of states (8 atoms, 108 k-points, 864-point k-mesh for the density of states): 13 s on 16 vCPUs (Intel Xeon).", "Together these used 10 vCPU-minutes."]}}